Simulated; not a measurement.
{"formula": "Fe2Rh4InAl", "space_group": "P4/mmm", "property": "Bader charges", "method": {"name": "r²SCAN, with Bader's analysis of the density", "program": "our DFT code", "known_error": "In our tests on over 100 crystals, our DFT code's and VASP's mean charges of an element differed by 0.01 e in the median, and by about 0.3 e at most, in perchlorates, where our DFT code's match a calculation with all the electrons."}, "notes": ["Sites are numbered by element in the order of the structure's list, and are given only where an element's atoms differ by 0.05 e or more.", "A Bader charge is not an oxidation state: in a salt it's usually smaller, and in an alloy it also counts how the atoms share the space.", "Our own script averages the atoms' charges, and gives any maximum of the density on a bond between two like atoms of a non-metal or metalloid to those atoms.", "Electrons between the atoms, as in an electride, count as an atom's unless the density has a maximum there.", "The remaining notes are on the crystal's structure and ground state.", "r²SCAN puts the magnetic metals Cr, Fe and Co too low in energy beside many of their compounds, so one that has been made can seem unstable, most of all where that element is among its competing phases.", "r²SCAN can give a metal moments that are too large, or that the real one lacks, and can choose the wrong order."], "structure": {"cell": {"a": 4.225, "c": 6.331}, "sites": [["Fe", "1a", 0, 0, 0], ["Fe", "1d", 0.5, 0.5, 0.5], ["Rh", "4i", 0, 0.5, 0.2338], ["In", "1b", 0, 0, 0.5], ["Al", "1c", 0.5, 0.5, 0]], "relaxed_in": "r²SCAN", "starting_structure": "a calculated one from the Open Quantum Materials Database"}, "values": {"mean_charges_e": {"Fe": 0.71, "Rh": -1.0, "In": 0.61, "Al": 1.99}, "charges_of_unlike_sites_e": {"Fe1": 0.74, "Fe2": 0.68}, "mean_basin_volumes_Å3": {"Fe": 10.6, "Rh": 18.1, "In": 14.2, "Al": 5.5}}, "ground_state": {"method": "r²SCAN", "program": "our DFT code", "energy_above_hull_meV_per_atom": 7, "magnetic_order": "ferromagnetic"}, "run_times": {"this_property": ["Our DFT code, r²SCAN single point with Bader charges (8 atoms, 810 k-points, spin-polarised): 71 s on 4 vCPUs (AMD EPYC)."]}}